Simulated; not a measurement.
{"formula": "FeV2O6", "space_group": "P-1", "property": "orbital make-up of the electronic states", "method": {"name": "r²SCAN+U (U = 2.5 eV on Fe and 1 eV on V), with Löwdin's projections of the states", "program": "our DFT code", "known_error": "In our tests on eleven compounds of Cr to Ni, VASP's U, which acts on other orbitals than our DFT code's, gave the d states 1 to 9 points more of the valence edge, in one made the lowest empty state another band's, and moved the d states' centre up by up to 0.4 eV and the anion's p down by up to 0.6 in the five where those were compared, while another choice of orbitals often changes a share by 10 to 60% of itself."}, "notes": ["Our DFT code projects the states on free atoms' orbitals, made orthogonal by Löwdin's method, and our own script averages over energy, so counts and shares are approximate.", "A shell's centre is the mean energy of the middle 80% of its filled states, over all its element's atoms, and its marks are the means around their 10% and 90% points. Its count includes its share of the bonds, so a formally empty shell has one too.", "What a shell has below the lowest energy that is counted, as in the 2s bands of N, O and F, is left out, so its count can be short.", "Energies are from the valence-band top, and states are counted down to −12 eV. A shell may have gaps between its marks, so its centre is a mean and needn't be a level. Weight in a distant band can pull a mark far out, and the centre too.", "The U lowers the filled states of the shell that it acts on and raises the empty ones, so these figures depend on its size.", "The shares of the highest filled and the lowest empty state are means over any states that are degenerate with them. Those within 0.3 eV can differ, since a flatter band nearby can outweigh that state.", "The rest of the states lies in shells that aren't named, such as most elements' outer s, or in no orbital, as between the atoms. Most metals' empty p shells aren't projected on, so their neighbours' counts and shares take in part of that weight.", "The remaining notes are on the crystal's structure and ground state.", "In our tests on oxides, the gap in r²SCAN with a U missed measured ones by 0.5 eV on average, and was about as often too wide as too narrow.", "r²SCAN+U can choose the wrong magnetic order, or give one to a crystal that really has none."], "caution": "The crystal's structure or ground state is in some doubt; see the notes after the results.", "values": {"filled_shells": {"Fe 3d": {"electrons_per_atom": 6.1, "centre_eV": -3.74, "lower_mark_eV": -6.4, "upper_mark_eV": -0.5}, "V 3d": {"electrons_per_atom": 2.9, "centre_eV": -4.95, "lower_mark_eV": -6.5, "upper_mark_eV": -2.6}, "O 2p": {"electrons_per_atom": 4.8, "centre_eV": -4.23, "lower_mark_eV": -6.3, "upper_mark_eV": -2.2}}, "shares_within_0.3_eV_of_the_valence_band_top_percent": {"Fe 3d": 81, "V 3d": 11, "O 2p": 7, "the rest": 1}, "shares_within_0.3_eV_of_the_conduction_band_bottom_percent": {"V 3d": 75, "O 2p": 16, "Fe 3d": 5, "the rest": 4}, "shares_of_the_highest_filled_state_percent": {"Fe 3d": 77, "V 3d": 15, "O 2p": 7, "the rest": 1}, "shares_of_the_lowest_empty_state_percent": {"V 3d": 79, "O 2p": 13, "Fe 3d": 4, "the rest": 4}}, "structure": {"cell": {"a": 4.849, "b": 7.239, "c": 8.864, "alpha": 102, "beta": 89.95, "gamma": 93.77}, "sites": [["Fe", "1a", 0, 0, 0], ["Fe", "2i", 0.012, 0.0168, 0.6679], ["V", "2i", 0.1214, 0.5803, 0.7632], ["V", "2i", 0.4579, 0.7107, 0.106], ["V", "2i", 0.4589, 0.7109, 0.4697], ["O", "2i", 0.1083, 0.8173, 0.7989], ["O", "2i", 0.1741, 0.8421, 0.4801], ["O", "2i", 0.1773, 0.8438, 0.1406], ["O", "2i", 0.1975, 0.5234, 0.2525], ["O", "2i", 0.3001, 0.5276, 0.9229], ["O", "2i", 0.3, 0.524, 0.5855], ["O", "2i", 0.3446, 0.1676, 0.9907], ["O", "2i", 0.3454, 0.1691, 0.3934], ["O", "2i", 0.3691, 0.2203, 0.7018]], "relaxed_in": "r²SCAN+U (U = 2.5 eV on Fe and 1 eV on V)", "starting_structure": "a guess, made by putting other elements into another crystal's structure, and relaxing or resizing it with learned potentials"}, "ground_state": {"method": "r²SCAN+U", "program": "our DFT code", "energy_above_hull_meV_per_atom": 26, "magnetic_order": "antiferromagnetic"}, "notes_on_the_results": {"notes": ["The remaining notes are on the crystal's structure and ground state.", "Another structure of this formula, one from the Materials Project in space group C2/c, lies 11 meV per atom below the crystal.", "The electrons with a U may settle in several states, and this is the lowest that a search found in this cell."]}, "run_times": {"this_property": ["Our DFT code, r²SCAN+U single point with density of states (54 atoms, 36 k-points, 392-point k-mesh for the density of states, spin-polarised): 17 min on 16 vCPUs (Intel Xeon)."]}}